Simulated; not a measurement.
{"step": "SiBr3N(CH3)2* → SiBr2N(CH3)2* + Br*", "face": "hexagonal MoSi₂(10-11)", "about": "Part of a network of reactions for the thermal atomic layer deposition of MoSi2 on itself. The slab was cut from the crystal at rev-vdW-DF2's lattice (a = 4.612, c = 6.600 Å), and is 6.8 Å thick, with its lowest 45% of atoms held and Si outermost. In rev-vdW-DF2 it had the lowest surface energy, by only 0.7%, of 24 endings of 6 low-index faces that aren't polar, each in its smallest cell, at chemical potentials midway between those of the film's equilibria with its two neighbouring solids. In rev-vdW-DF2's tests of this slab with Cl, CO and an adatom, a finer k-mesh than the energies' moved an energy of adsorption by up to 0.02 eV (1.5%), a wider cell (where the site was the same) by 0.02 eV (1.3%), and more held layers by 0.03 eV (2.0%), where the percentages are of those energies' mean size. The solid MoSi2 of a cycle's reactions is the usual form, against which this one's static energy is +0.028 eV an atom in rev-vdW-DF2. The film is taken to be this form of the crystal, though it may grow in another, or be amorphous.", "method": "Plane-wave PAW DFT in our DFT code. rev-vdW-DF2 made the structures and vibrations, from starts that learned potentials proposed, and r²SCAN+rVV10, optB88-vdW and RPBE are single points on those structures. optB88-vdW is close kin to rev-vdW-DF2, so their agreement shows little, and RPBE has no dispersion, so it binds large fragments too weakly. A star marks what is adsorbed. Each fragment is alone in its cell on a clean face, where a film that grows is crowded and rough. Energies are electronic, with no zero-point energy unless they say so. The slab is Mo18Si42, with its lowest 27 atoms held, in a cell of 1.07 nm² by 25 Å, with a dipole correction. Its k-mesh is 2×2 shifted for structures and 3×3 for energies, which are extrapolated from a Gaussian smearing of 0.2 eV. Each energy had a search for lower electronic states. rev-vdW-DF2's also tested for a magnet, and the other methods have spin only where it found one. Wavenumbers are with the slab held still, so by the reduced mass the stretch of a bond to one of its atoms is too low, by up to about half where that atom is much the lighter. Reactants and products are each at their lowest found, and apart, from runs that aren't among those timed here. For a metal complex that any cycle doses, a whole silane, H2, O2, O3 and N2O, that is only among the forms in which it lands from the gas. Free molecules and solids were relaxed in rev-vdW-DF2 too, in cells and meshes of their own, and each method has one cutoff for them and the slab. Atoms count as bonded within 1.22 times the sum of their covalent radii plus 0.1 Å, and hollows of different stacking aren't told apart.", "search": "The learned potential PET-MAD began 18 scans and 40 guesses with the bonds half made, and refined the lowest, which it also tried at 24 other places. Another learned potential climbed from 32 copies of the lowest tops. DFT tried 3 of the lowest paths, and a lower one may exist. Moves between sites and conformers are taken to be faster than the step. One calculator jumped between all these structures, which is the likely cause of any warning on its trajectory's energy.", "known_errors": ["Against 15 barriers of small molecules on Ru, Rh, Ir and NiAl, derived from measurements (three are those of functionals that match molecular beams, one of them RPBE), the mean absolute error was 0.41 eV (46% of the mean size) in rev-vdW-DF2, 0.50 (55%) in r²SCAN+rVV10, 0.35 (39%) in optB88-vdW and 0.16 (18%) in RPBE. On average rev-vdW-DF2 put the 7 from the gas 0.56 eV (77%) too low, the 5 splittings on the surface 0.29 eV (31%) too low and the 3 recombinations 0.28 eV (22%) too high. In rev-vdW-DF2, 29 differences between them of over 0.2 eV (0.87 on average) were 58% off, and 86% had the right sign. So rev-vdW-DF2 missed our pass mark (0.2 eV and 25%, with differences under 50% off and 85% right in sign). RPBE met it. Trends between faces are barely tested. No measured case had a halogen, a precursor or a large ligand, or was on Mo or a silicide.", "A random 162 steps were searched again on PET-MAD alone, about three times as hard and from another seed. In rev-vdW-DF2 its top was over 0.1 eV lower (about 14% of a typical barrier) in 24, and that much higher in 11. Only 10 of the lower ones were converged saddles that lead to the products, and those were at most 0.5 eV lower.", "As a test of the program alone, VASP made r²SCAN+rVV10 single points on the same structures for 1099 steps of smaller fragments without spin. Its barriers differed from our DFT code's by a mean 0.004 eV (0.6% of their mean size), and by at most 0.03."], "outcome": "The top is a saddle that was converged on DFT's forces, with a negative curvature along its mode. DFT relaxations from its two sides gave the structures before and after it. Those could stop at 0.05 eV/Å, so either may be a shelf and no true minimum. The saddle's mode hardly changes the reacting Si–Br distance, so it's mainly another motion, such as a turn, a slide or an approach to the slab.", "top_above_the_reactants_eV": {"rev-vdW-DF2": 0.62, "r²SCAN+rVV10": 0.66, "optB88-vdW": 0.7, "RPBE": 0.96, "range": "0.34 eV, 46% of their mean size (0.08 eV without RPBE)"}, "top_above_the_free_molecule_eV": {"rev-vdW-DF2": -0.11, "r²SCAN+rVV10": -0.09, "optB88-vdW": -0.17, "RPBE": 1.31, "range": "1.48 eV, 352% of their mean size (0.08 eV without RPBE)", "signs": "differ, but only by RPBE's"}, "reaction_energy_eV": {"rev-vdW-DF2": -1.4, "r²SCAN+rVV10": -1.51, "optB88-vdW": -1.23, "RPBE": -0.6, "range": "0.91 eV, 77% of their mean size (0.28 eV without RPBE)", "signs": "agree"}, "rates": {"about": "By transition-state theory, at kT/h over the highest in free energy of the top and the two sides, with no tunnelling, diffusion or count of equivalent paths. Where two fragments meet, a constant is per site, and is to be multiplied by both coverages. The adsorbate's atoms vibrate harmonically on a rigid slab, with imaginary modes and those under 50 cm⁻¹ raised to that, which understates the entropy of what is loosely bound.", "°C": [200, 300, 400], "forward": {"rev-vdW-DF2_zero_point_change_to_the_top_eV": 0.0, "rev-vdW-DF2_prefactor_over_the_top_at_300_°C_per_s": "3.1e+11", "log10_rate_constant_per_s": {"rev-vdW-DF2": [4.9, 6.0, 6.8], "r²SCAN+rVV10": [4.5, 5.7, 6.6], "optB88-vdW": [4.0, 5.3, 6.2], "RPBE": [1.3, 3.0, 4.3], "range": [3.6, 3.0, 2.5], "range_without_RPBE": [0.9, 0.7, 0.6]}}, "backward": {"rev-vdW-DF2_zero_point_change_to_the_top_eV": -0.01, "rev-vdW-DF2_prefactor_over_the_top_at_300_°C_per_s": "8.4e+12", "log10_rate_constant_per_s": {"rev-vdW-DF2": [-8.5, -4.7, -2.1], "r²SCAN+rVV10": [-10.0, -6.0, -3.2], "optB88-vdW": [-7.5, -3.9, -1.4], "RPBE": [-3.7, -0.7, 1.3], "range": [6.3, 5.3, 4.5], "range_without_RPBE": [2.5, 2.1, 1.8]}}, "from_the_gas": {"about": "Of an ideal gas that is trapped at every collision, and then either leaves or takes this step, on 15 sites a nm².", "collisions_per_site_and_s_at_10_Pa": [4600.0, 4200.0, 3800.0], "log10_chance_per_collision": {"rev-vdW-DF2": [-6.1, -6.1, -6.1], "r²SCAN+rVV10": [-6.3, -6.3, -6.2], "optB88-vdW": [-5.4, -5.5, -5.6], "RPBE": [-21.2, -18.6, -16.7], "range": [15.8, 13.1, 11.1], "range_without_RPBE": [0.9, 0.8, 0.6]}}}, "in_rev-vdW-DF2": {"apart": {"SiBr3N(CH3)2*": "no bond to the slab", "Br*": "Br to 1 Mo and 1 Si", "SiBr2N(CH3)2*": "N to 1 Si; Si to 1 Mo and 1 Si"}, "along_the_path": {"before": {"eV_against_the_top_on_the_structures_mesh": -0.53, "parting_Si10–Br12_Å": 2.22, "bonded": "no bond to the slab"}, "top": {"eV_against_the_top_on_the_structures_mesh": 0.0, "parting_Si10–Br12_Å": 2.25, "bonded": "N to 1 Si; Si to 1 Si"}, "after": {"eV_against_the_top_on_the_structures_mesh": -1.09, "parting_Si10–Br12_Å": 4.25, "bonded": "N to 1 Si; Si to 1 Si; Br to 1 Mo and 1 Si"}}, "at_the_top": {"bonds_to_the_slab_Å": {"N5–Si(s)": [2.0], "Si10–Si(s)": [2.86]}, "own_bonds_Å": {"C1–N5": 1.5, "N5–C6": 1.5, "N5–Si10": 1.9, "Si10–Br11": 2.27, "Si10–Br12": 2.25, "Si10–Br13": 2.33}, "bader_charge_e": -0.33, "bader_charges_e": {"C1": 0.25, "N5": -1.49, "C6": 0.25, "Si10": 2.26, "Br11": -0.6, "Br12": -0.62, "Br13": -0.63}, "work_function_eV": {"clean": 5.07, "with_it": 5.02}, "largest_move_of_a_slab_atom_Å": 0.13, "wavenumbers_cm-1": "25i 19 27 42 65 69 88 90 135 154 210 216 233 245 266 283 302 375 467 490 540 837 971 1061 1085 1140 1196 1374 1400 1411 1427 1432 1448 2930 2932 3009 3010 3034 3040", "structure_Å": "C1 0.00 0.00 2.37; H2 -0.74 0.59 1.81; H3 -0.17 0.09 3.45; H4 -0.09 -1.05 2.06; N5 1.36 0.52 2.04; C6 1.48 1.93 2.54; H7 1.38 1.94 3.63; H8 0.68 2.53 2.08; H9 2.46 2.34 2.25; Si10 2.73 -0.61 2.72; Br11 2.39 -2.85 2.78; Br12 4.76 0.37 2.86; Br13 2.18 -0.30 4.96; Si(s) 1.69 0.45 0.07; Si(s) 3.48 -1.29 0.05"}}, "notes": ["SiBr3N(CH3)2* is taken as it lands from the gas, with no full bond from its Si to the slab. A form with one may be much lower, and may be the one in which it lands on another face.", "In RPBE the reactant lies above the free molecule at this structure, so that method's rates here mean little."], "notes_on_the_results": {"doubts": ["Br* moves an atom of the slab by 0.8 Å, so it doesn't simply lie on the face as that was cut."]}, "run_times": ["a search for a fragment's poses with the learned potential PET-MAD (73 atoms): 523 s on 16 vCPUs (AMD EPYC).", "a search for a step's saddles with the learned potential PET-MAD (73 atoms): 658 s on 16 vCPUs (Intel Xeon).", "rev-vdW-DF2 search for a saddle and its ends in our DFT code, with the learned potential PET-MAD choosing the steps, 2 runs (73 atoms): 431 to 1,612 s each on 16 vCPUs (Intel Xeon).", "rev-vdW-DF2 relaxation of a slab in our DFT code (60 atoms): 35 s on 16 vCPUs (Intel Xeon).", "rev-vdW-DF2 single point on a slab in our DFT code, with a search for lower electronic states, 3 runs (60 to 73 atoms): 21 to 159 s each on 16 vCPUs (AMD EPYC, Intel Xeon).", "r²SCAN+rVV10 single point on a slab in our DFT code, with a search for lower electronic states, 2 runs (60 to 73 atoms): 54 to 94 s each on 16 vCPUs (AMD EPYC, Intel Xeon).", "optB88-vdW single point on a slab in our DFT code, with a search for lower electronic states, 2 runs (60 to 73 atoms): 38 to 89 s each on 16 vCPUs (Intel Xeon).", "RPBE single point on a slab in our DFT code, with a search for lower electronic states, 2 runs (60 to 73 atoms): 33 to 136 s each on 16 vCPUs (Intel Xeon).", "searches for saddles and their ends with a learned potential, and not DFT (73 atoms): 26 s on one shared H100.", "rev-vdW-DF2 force constants of an adsorbate by finite differences in our DFT code, 3 runs (73 atoms): 563 to 769 s each on 16 vCPUs (AMD EPYC, Intel Xeon)."]}